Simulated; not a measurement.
{"formula": "YReB4", "space_group": "Pbam", "property": "optical response and colour of a metal", "method": {"name": "r²SCAN", "program": "dft", "known_error": "In our tests on 21 metals, its reflectance near 633 nm missed the measured one by 4 percentage points in the median, but by 19 to 28 in copper, TiN and AuAl₂, and in an earlier test by 38 in VN."}, "notes": ["The spectrum is that of independent particles, without local fields or spin–orbit coupling. The free electrons' damping isn't calculated, but taken as 0.1 eV. The transitions between bands are smeared by 0.1 eV, and their lifetimes, which would smooth peaks and dips, are left out.", "A reflectance is a flat surface's at normal incidence, and the colour is that of its mirror reflection in daylight. They and ε are means over polarisations. The film is free-standing and has that mean ε, and the sunlight is AM1.5G. The sphere is far smaller than the wavelength, and a value for a range is a mean over photon energy.", "The lowest plasmon is taken as the first energy at which ε₁ rises through zero with an ε₂ under 2, or under 5 if that zero is sharp. The strongest peak of energy loss can lie far higher. Over 8 eV ε₁ often grazes zero, so the plasmon can be many eV wide, and another zero could have counted. Its energy hasn't been tested against measurement."], "structure": {"cell": {"a": 5.966, "b": 11.538, "c": 3.609}, "sites": [["Y", "4g", 0.126, 0.1503, 0], ["Re", "4g", 0.1323, 0.4132, 0], ["B", "4h", 0.023, 0.6918, 0.5], ["B", "4h", 0.1137, 0.5472, 0.5], ["B", "4h", 0.1373, 0.9687, 0.5], ["B", "4h", 0.2134, 0.8156, 0.5]], "relaxed_in": "r²SCAN", "starting_structure": "a calculated one from the Materials Project"}, "values": {"unscreened_plasma_energy_of_free_electrons_eV": 2.52, "least_unscreened_plasma_energy_over_polarisations_eV": 2.01, "polarisation_of_plasmon_and_onset": "along a", "lowest_plasmon_eV": 21.43, "interband_onset_eV": null, "reflectance_percent": {"450 nm": 42, "550 nm": 44, "633 nm": 44, "650 nm": 44}, "permittivity_at_633_nm": {"ε1": 8.4, "ε2": 15}, "interband_ε2": {"0.5 eV": 56, "0.75 eV": 19, "1 eV": 11, "1.25 eV": 16, "1.5 eV": 17, "2 eV": 15, "3 eV": 13, "5 eV": 12}, "colour_CIELAB": {"L*": 72, "a*": -1, "b*": 2, "C*": 2}, "sunlight_absorbed_by_an_opaque_piece_percent": 53, "daylight_through_a_10_nm_film_percent": 28, "width_of_hyperbolic_range_eV": 0.0, "absorption_of_a_small_sphere_in_water_um2_per_um3": {"400 to 700 nm": 12, "700 to 1350 nm": 5.0}, "mean_interband_ε2_from_800_to_2500_nm": 20}, "ground_state": {"method": "r²SCAN", "program": "dft", "energy_above_hull_meV_per_atom": 0, "magnetic_order": "none"}, "notes_on_the_results": {"notes": ["The free electrons' plasma energy is 2.52 eV (2.9 along a, 2.0 along b and 2.6 along c). The plasmon is given for light polarised along a, where the crystal conducts best. That polarisation's ε₁ first rises through zero at 0.95 eV, but with an ε₂ of 11 that is too damped to count as a plasmon. The lowest zero that is sharp, or has little loss, is the plasmon at 21.43 eV.", "Up to 8 eV, the mean ε₂ of the transitions between bands has a local peak of 20 at 1.6 eV. For light polarised along a, the ε₂ of the transitions between bands is already over 1 at 0.3 eV, the lowest energy that is looked at, so no onset is given. A clear window, in which it stays under 1 just above the plasmon, is looked for only where the plasmon lies under 5 eV.", "At 633 nm, depending on the polarisation, it reflects 43% along a, 42% along b and 47% along c, a contrast of 5 points.", "The absorption of a small sphere of it in water has no strong, clear peak between 0.5 and 5 eV, but rises to 37 μm² per μm³ by 5 eV. The sphere's plasmon needs ε₁ near −3.5 and a small ε₂.", "From 6.25 eV to 8 eV, the highest that is looked at, ε₁ is negative for one polarisation and positive for another, and that is the widest of several such stretches. But to count as hyperbolic it has to be larger in size than ε₂ in both, and no such range is 0.05 eV wide. Within that stretch it comes nearest at 7.31 eV, where ε is 1.7 + 7.6i along a, 1.3 + 8.4i along b and −2.0 + 9.0i along c."]}, "run_times": {"this_property": ["r²SCAN single point with independent-particle optics (24 atoms, 240 k-points, 123 empty bands): 17 min on 16 vCPUs (AMD EPYC)."]}}